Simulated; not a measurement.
{"formula": "Rb2AgCdF6", "space_group": "I4/mmm", "property": "refractive index and optical absorption", "method": {"name": "r²SCAN by independent particles, moved to HSE06's gap, without excitons, local fields, phonons or spin–orbit coupling", "program": "dft", "known_error": "We have no test on magnets, and in our tests on 54 other crystals with direct gaps over 1.2 eV, it missed the refractive index measured below the gap by 3% on average."}, "notes": ["The onsets share the error of HSE06's gap. We have no test on such magnets, and in our tests on 44 magnetic insulators of 3d metals HSE06 missed the measured gap by 0.7 eV on average.", "The remaining notes are on the crystal's structure and ground state.", "r²SCAN can choose the wrong magnetic order, or give one to a crystal that really has none."], "caution": "Some of these results are doubtful; see the notes after them.", "structure": {"cell": {"a": 6.117, "c": 9.185}, "sites": [["Rb", "4d", 0, 0.5, 0.25], ["Ag", "2a", 0, 0, 0], ["Cd", "2b", 0, 0, 0.5], ["F", "4e", 0, 0, 0.2659], ["F", "8h", 0.2432, 0.2432, 0]], "relaxed_in": "r²SCAN", "starting_structure": "a calculated one from the Alexandria database"}, "values": {"refractive_index_at_long_wavelengths": 1.67, "electronic_permittivity": 2.8, "refractive_index_at_589_nm": 1.82, "refractive_index_at_589_nm_by_polarisation": {"across c": 1.9, "along c": 1.64}, "birefringence_at_long_wavelengths": 0.172, "birefringence_at_589_nm": 0.285, "abbe_number": null, "onset_of_direct_absorption_at_1_per_μm_eV": 2.46, "onset_above_band_gap_eV": 0.19, "onset_of_direct_absorption_at_10_per_μm_eV": 2.53, "direct_absorption_at_589_nm_per_μm": 0, "efficiency_of_an_ideal_solar_cell_0.5_μm_thick_by_direct_absorption_percent": 11.7}, "ground_state": {"method": "r²SCAN", "program": "dft", "energy_above_hull_meV_per_atom": 26, "magnetic_order": "antiferromagnetic"}, "notes_on_the_results": {"notes": ["Every transition is moved up by 1.60 eV, which makes the least direct gap 2.46 eV, as in HSE06. The band gap in HSE06 is 2.27 eV, and without phonons nothing is absorbed between the two.", "The transition across r²SCAN's least direct gap is weak: its Kane energy 2|p|²/m is 0.05 eV, as a mean over polarisations (0.07 across c and 0.00 along c). No transition at that point up to 3.0 eV higher has a mean Kane energy of 1 eV. But absorption is strong just above that gap, so the transition across the least direct gap doesn't describe the edge.", "The polarisations' onsets lie close together: their spread, from where one reaches 1 per μm to where all do, is 0.06 eV.", "Up to 9 eV, the mean ε₂, smoothed by 0.1 eV, has peaks of 2.1 at 3.2 eV, 1.4 at 4.7 eV, 0.49 at 6.6 eV and 0.90 at 8.0 eV.", "The mean index rises by 0.3051 from 656 to 486 nm, for an Abbe number of 2.7, which doesn't count, since the crystal absorbs at or near those wavelengths.", "Sunlight (AM1.5G) offers 9.4 mA/cm² above the band gap of 2.27 eV, of which a film 500 nm thick on a mirror, with no reflection at its front, absorbs 6.5 by direct transitions. With only the radiative loss of a perfect absorber with that gap, a film's efficiency would be 11.7%. That is as uncertain as the absorption near the edge.", "The shift exceeds the gap that it corrects, so the strength of the absorption near the edge is uncertain. Where that absorption is strong, the index is uncertain too, even at long wavelengths. In a magnet one shift for all transitions is crude, and those within an ion's own shell, which colour many such crystals, are missing.", "The order of its spins splits polarisations that the given structure makes alike, so the spread of the onsets is unsure, and the birefringence may owe something to that order.", "The remaining notes are on the crystal's structure and ground state.", "Without a U, the gap in r²SCAN of a compound with moments on an open d shell can be several times too narrow."]}, "run_times": {"this_property": ["HSE06 single point with band energies (20 atoms, 32 k-points, bands at 2 k-points, spin-polarised): 37 s on 16 vCPUs (Intel Xeon).", "r²SCAN single point with independent-particle optics (20 atoms, 108 k-points, 168 bands, k·p interpolation between the k-points, spin-polarised): 57 s on 16 vCPUs (Intel Xeon).", "r²SCAN single point with independent-particle optics (20 atoms, 108 k-points, 1 k-point for the optics, 28 empty bands, spin-polarised): 22 s on 16 vCPUs (Intel Xeon).", "Together these used 31 vCPU-minutes."]}}